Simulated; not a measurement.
{"material": "CuAu(101) on RuO₂(100) (rutile structure)", "family": "metal films on metallic oxides", "design": {"metal": "CuAu(101)", "substrate": "RuO2(100)"}, "interface": "CuAu(101) on RuO₂(100) (rutile structure)", "metal_structure": "L1₀", "model": "A clean film on a clean face, at 0 K. It is strained to a common cell with at least six of its atoms to a layer, and never to a smaller one or a multiple of that, even where the two lattices match, so it usually meets the face at many different sites. The work of adhesion is the work to part them, or twice the metal's surface energy if that is less. The contact angle follows from it by the Young–Dupré equation.", "method": "r²SCAN+rVV10 with PAW at 450 eV, in the DFT code. The learned potential PET-MAD searched for the face's reconstruction and the film's placing, and DFT relaxed the lowest that it found, with the ceramic's lower half held and the film's outer layers rigid. There is no dipole correction. Each material's crystal and surface energy, and an insulator's band edges, were calculated once beforehand, and aren't among this design's timed runs.", "check_against_measurements": {"summary": "No measurement of wetting was found for these crystals, so the values are unchecked. On insulating oxides and halides, the same method's changes were 0.73 J/m² off, against 0.84 for predicting none.", "properties": {}}, "warnings": ["The film is perfectly ordered, and none of its elements is let gather at a face. Its contact angle is only formal."], "caution": "Some of these results are doubtful; see the notes after them.", "work_of_adhesion_J_per_m2": 1.55, "work_to_part_J_per_m2": 1.55, "work_to_part_before_sides_relax_J_per_m2": 2.06, "work_to_part_by_PET_MAD_J_per_m2": 1.09, "given_back_as_sides_relax_J_per_m2": {"film": 0.16, "ceramic": 0.35}, "contact_angle_degrees": 84, "metal_surface_energy_J_per_m2": 1.41, "ceramic_surface_energy_mean_of_both_faces_J_per_m2": 2.04, "first_layer_above_highest_ceramic_atom_angstrom": 1.59, "first_layer_to_nearest_ceramic_atom": {"Au–O": {"least_angstrom": 2.3, "mean_angstrom": 2.76, "film_atoms": 5, "film_atoms_near_the_least": 2, "near_means_within_angstrom": 0.35}, "Au–Ru": {"least_angstrom": 2.79, "mean_angstrom": 2.96, "film_atoms": 5, "film_atoms_near_the_least": 4, "near_means_within_angstrom": 0.35}, "Cu–O": {"least_angstrom": 1.88, "mean_angstrom": 1.9, "film_atoms": 5, "film_atoms_near_the_least": 5, "near_means_within_angstrom": 0.35}, "Cu–Ru": {"least_angstrom": 2.81, "mean_angstrom": 3.12, "film_atoms": 5, "film_atoms_near_the_least": 2, "near_means_within_angstrom": 0.35}}, "in_the_top_angstrom_of_a_cell_of_the_bare_face": "1 O and 1 Ru", "area_angstrom2": 69.3, "film_principal_strains": [0.0593, 0.014], "angle_as_laid_between_film_shortest_in_plane_bond_and_face_shortest_repeat_degrees": 9.1, "k_mesh": [5, 2, 1], "crystals": ["RuO₂ is indexed in P42/mnm, with a = 4.467 Å, c = 3.104 Å, as DFT relaxed it. It started from the Crystallography Open Database's entry 9007541, which PET-MAD relaxed first.", "CuAu is indexed in P4/mmm, with a = 2.845 Å, c = 3.533 Å, as DFT relaxed it. It started from the Crystallography Open Database's entry 9004223, which PET-MAD relaxed first."], "structure_relaxed_by_PET_MAD": {"cell_angstrom": [[-4.467, 3.104, 0.0], [-8.934, -9.311, 0.0], [0.0, 0.0, 27.887]], "elements": ["O", "O", "O", "O", "O", "Ru", "Ru", "Ru", "Ru", "Ru", "O", "O", "O", "O", "O", "O", "O", "O", "O", "O", "Ru", "Ru", "Ru", "Ru", "Ru", "O", "O", "O", "O", "O", "O", "O", "O", "O", "O", "Ru", "Ru", "Ru", "Ru", "Ru", "O", "O", "O", "O", "O", "O", "O", "O", "O", "O", "Ru", "Ru", "Ru", "Ru", "Ru", "O", "O", "O", "O", "O", "Cu", "Cu", "Cu", "Cu", "Cu", "Au", "Au", "Au", "Au", "Au", "Cu", "Cu", "Cu", "Cu", "Cu", "Au", "Au", "Au", "Au", "Au", "Cu", "Cu", "Cu", "Cu", "Cu", "Au", "Au", "Au", "Au", "Au", "Cu", "Cu", "Cu", "Cu", "Cu", "Au", "Au", "Au", "Au", "Au"], "positions_angstrom": [[-11.786, -6.206, 5.5], [-7.319, -3.102, 5.5], [-7.319, -6.206, 5.5], [-2.852, 0.001, 5.5], [-7.319, 0.001, 5.5], [-11.242, -4.654, 6.453], [-6.775, -1.551, 6.453], [-6.775, -4.654, 6.453], [-2.308, 1.553, 6.453], [-2.308, -1.551, 6.453], [-10.261, -6.207, 7.292], [-5.794, -3.103, 7.292], [-10.261, -3.103, 7.292], [-1.327, 0.001, 7.292], [-5.794, 0.001, 7.292], [-8.065, -7.759, 7.823], [-8.065, -1.552, 7.823], [-8.065, -4.655, 7.823], [-3.598, 1.552, 7.823], [-3.598, -1.552, 7.823], [-8.934, -6.207, 8.686], [-4.467, -3.104, 8.686], [-8.934, -3.104, 8.686], [-8.934, -9.311, 8.686], [-4.467, 0.0, 8.686], [-9.803, -4.656, 9.564], [-5.336, -1.552, 9.564], [-5.336, -4.656, 9.564], [-9.803, -7.76, 9.564], [-5.336, 1.552, 9.564], [-12.051, -6.218, 10.093], [-7.583, -3.1, 10.096], [-7.582, -6.208, 10.087], [-3.117, -0.002, 10.1], [-3.114, -3.101, 10.091], [-11.168, -4.661, 10.952], [-6.698, -1.545, 10.963], [-6.69, -4.655, 10.955], [-2.224, 1.545, 10.967], [-2.224, -1.55, 10.966], [-10.285, -6.207, 11.786], [-5.83, -3.098, 11.818], [-10.279, -3.11, 11.783], [-1.348, -0.012, 11.84], [-5.816, 0.01, 11.813], [-8.04, -7.764, 12.382], [-8.036, -1.54, 12.393], [-8.021, -4.67, 12.374], [-3.548, 1.548, 12.406], [-3.574, -1.571, 12.391], [-8.968, -6.209, 13.157], [-4.52, -3.111, 13.188], [-8.967, -3.12, 13.148], [-0.0, -0.001, 13.193], [-4.502, -0.024, 13.158], [-9.81, -4.658, 14.019], [-5.406, -1.502, 14.079], [-5.306, -4.694, 14.032], [-9.804, -7.736, 14.039], [-5.19, 1.507, 14.213], [-8.637, 4.015, 15.8], [-10.957, 2.011, 15.597], [-14.307, 1.233, 15.885], [-10.045, -4.628, 15.907], [-14.843, -4.382, 15.83], [-6.605, 2.307, 15.846], [-8.601, 0.422, 15.982], [-12.057, -0.324, 15.842], [-12.263, -3.073, 15.732], [-16.904, -2.773, 15.892], [-9.349, 5.432, 17.98], [-7.419, 1.154, 18.098], [-10.28, -0.178, 17.966], [-12.874, -1.479, 18.022], [-15.441, -2.651, 18.012], [-9.714, 2.576, 17.921], [-12.404, 1.473, 17.96], [-15.031, 0.057, 18.054], [-13.31, -4.284, 18.078], [-7.116, 3.922, 17.991], [-8.172, 2.799, 20.171], [-10.852, 1.557, 20.171], [-13.533, 0.316, 20.171], [-16.213, -0.926, 20.171], [-14.426, -5.271, 20.171], [-10.406, 4.351, 20.171], [-8.619, 0.005, 20.171], [-11.299, -1.236, 20.171], [-13.979, -2.478, 20.171], [-16.66, -3.719, 20.171], [-8.875, 4.508, 22.387], [-11.556, 3.267, 22.387], [-9.769, -1.078, 22.387], [-12.449, -2.32, 22.387], [-15.129, -3.562, 22.387], [-9.322, 1.715, 22.387], [-12.002, 0.473, 22.387], [-14.682, -0.768, 22.387], [-17.363, -2.01, 22.387], [-6.642, 2.956, 22.387]]}, "structure_relaxed_by_DFT": {"cell_angstrom": [[-4.467, 3.104, 0.0], [-8.934, -9.311, 0.0], [0.0, 0.0, 27.887]], "elements": ["O", "O", "O", "O", "O", "Ru", "Ru", "Ru", "Ru", "Ru", "O", "O", "O", "O", "O", "O", "O", "O", "O", "O", "Ru", "Ru", "Ru", "Ru", "Ru", "O", "O", "O", "O", "O", "O", "O", "O", "O", "O", "Ru", "Ru", "Ru", "Ru", "Ru", "O", "O", "O", "O", "O", "O", "O", "O", "O", "O", "Ru", "Ru", "Ru", "Ru", "Ru", "O", "O", "O", "O", "O", "Cu", "Cu", "Cu", "Cu", "Cu", "Au", "Au", "Au", "Au", "Au", "Cu", "Cu", "Cu", "Cu", "Cu", "Au", "Au", "Au", "Au", "Au", "Cu", "Cu", "Cu", "Cu", "Cu", "Au", "Au", "Au", "Au", "Au", "Cu", "Cu", "Cu", "Cu", "Cu", "Au", "Au", "Au", "Au", "Au"], "positions_angstrom": [[-11.786, -6.206, 5.5], [-7.319, -3.102, 5.5], [-7.319, -6.206, 5.5], [-2.852, 0.001, 5.5], [-7.319, 0.001, 5.5], [-11.242, -4.654, 6.453], [-6.775, -1.551, 6.453], [-6.775, -4.654, 6.453], [-2.308, 1.553, 6.453], [-2.308, -1.551, 6.453], [-10.261, -6.207, 7.292], [-5.794, -3.103, 7.292], [-10.261, -3.103, 7.292], [-1.327, 0.001, 7.292], [-5.794, 0.001, 7.292], [-8.065, -7.759, 7.823], [-8.065, -1.552, 7.823], [-8.065, -4.655, 7.823], [-3.598, 1.552, 7.823], [-3.598, -1.552, 7.823], [-8.934, -6.207, 8.686], [-4.467, -3.104, 8.686], [-8.934, -3.104, 8.686], [-8.934, -9.311, 8.686], [-4.467, 0.0, 8.686], [-9.803, -4.656, 9.564], [-5.336, -1.552, 9.564], [-5.336, -4.656, 9.564], [-9.803, -7.76, 9.564], [-5.336, 1.552, 9.564], [-12.057, -6.22, 10.085], [-7.594, -3.096, 10.089], [-7.587, -6.204, 10.078], [-3.12, -0.01, 10.089], [-3.116, -3.098, 10.078], [-11.171, -4.658, 10.942], [-6.713, -1.54, 10.96], [-6.693, -4.652, 10.942], [-2.232, 1.538, 10.957], [-2.208, -1.555, 10.947], [-10.286, -6.211, 11.74], [-5.829, -3.091, 11.766], [-10.271, -3.106, 11.739], [-1.335, -0.011, 11.797], [-5.79, -0.0, 11.767], [-8.018, -7.76, 12.365], [-8.04, -1.527, 12.392], [-7.997, -4.655, 12.369], [-3.536, 1.536, 12.393], [-3.512, -1.578, 12.376], [-8.986, -6.195, 13.128], [-4.544, -3.078, 13.159], [-8.984, -3.118, 13.148], [0.014, -0.012, 13.158], [-4.499, -0.073, 13.156], [-9.926, -4.654, 13.926], [-5.544, -1.485, 14.051], [-5.348, -4.668, 13.945], [-9.829, -7.735, 13.957], [-5.191, 1.476, 14.132], [-8.643, 4.099, 15.734], [-11.186, 2.135, 15.481], [-14.152, 1.274, 15.8], [-9.955, -4.608, 15.81], [-14.815, -4.349, 15.741], [-6.672, 2.346, 15.654], [-8.764, 0.615, 15.908], [-11.972, -0.325, 15.693], [-12.207, -3.044, 15.624], [-16.871, -2.729, 15.771], [-9.382, 5.475, 17.819], [-7.392, 1.207, 17.937], [-10.293, -0.152, 17.867], [-12.834, -1.462, 17.868], [-15.393, -2.628, 17.863], [-9.728, 2.632, 17.761], [-12.39, 1.514, 17.799], [-14.998, 0.065, 17.905], [-13.273, -4.277, 17.931], [-7.11, 3.96, 17.841], [-8.141, 2.793, 19.992], [-10.821, 1.551, 19.992], [-13.501, 0.31, 19.992], [-16.181, -0.932, 19.992], [-14.395, -5.277, 19.992], [-10.374, 4.345, 19.992], [-8.588, -0.001, 19.992], [-11.268, -1.242, 19.992], [-13.948, -2.484, 19.992], [-16.628, -3.725, 19.992], [-8.844, 4.502, 22.208], [-11.524, 3.261, 22.208], [-9.737, -1.084, 22.208], [-12.417, -2.326, 22.208], [-15.098, -3.568, 22.208], [-9.29, 1.709, 22.208], [-11.971, 0.467, 22.208], [-14.651, -0.774, 22.208], [-17.331, -2.016, 22.208], [-6.61, 2.95, 22.208]]}, "notes_on_the_results": {"known_limit": "The work to part is the strained film's, while the metal's surface energy is the unstrained one. The contact angle, the cap on the work of adhesion and any interface energy therefore mix the two, and may be biased where the strain changes the film's area by over 5%, as it does in this cell. The size of that bias wasn't calculated. There is no Hubbard U, and no spin unless the metal is a magnet, so the oxide's metal ions at the cut face may be poorly described. ", "warnings": ["The first layer's atoms have moved sideways against one another by 1.1 Å in rms, so that layer has turned or rearranged under the rest of the film, and the results are for that structure. In PET-MAD this placing takes 1.09 J/m² to part, against a median of 0.90 for all 16."]}, "run_times": ["search of a film's placings with PET-MAD (100 atoms): 153 s on 16 vCPUs (AMD EPYC).", "r²SCAN+rVV10 relaxation of a slab, 5 runs (40 to 100 atoms): 24 to 377 s each on 16 vCPUs (AMD EPYC)."]}